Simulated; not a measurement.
{"formula": "Ca2Cu3Si", "space_group": "R-3m", "property": "orbital make-up of the electronic states", "method": {"name": "r²SCAN, with Löwdin's projections of the states", "program": "our DFT code", "known_error": "In our tests on 61 crystals, our DFT code and VASP agreed within 0.05 eV on a centre and 1 point on a share nine times in ten, but another choice of orbitals often changes a share by 10 to 60% of itself, and typically moves a centre by 0.1 eV, or by 0.3 for an early metal's d and 0.7 for a metal's p."}, "notes": ["Our DFT code projects the states on free atoms' orbitals, made orthogonal by Löwdin's method, and our own script averages over energy, so counts and shares are approximate.", "A shell's centre is the mean energy of the middle 80% of its filled states, over all its element's atoms, and its marks are the means around their 10% and 90% points. Its count includes its share of the bonds, so a formally empty shell has one too.", "Energies are from the Fermi level, and states are counted down to −12 eV, or −17 for Si 3p. A shell may have gaps between its marks, so its centre is a mean and needn't be a level. Weight in a distant band can pull a mark far out, and the centre too.", "Densities of states are of both spins, and are converged to about 5%, except beside narrow peaks and in dips. Those at the Fermi level are averaged over about 0.1 eV, so beside a steep edge they take in its tail.", "The rest of the states lies in shells that aren't named, such as most elements' outer s, or in no orbital, as between the atoms. Most metals' empty p shells aren't projected on, so their neighbours' counts and shares take in part of that weight.", "The empty d shell of Ca is projected on for the shares, and not for the counts.", "The d shell of Ca is wide enough to take in part of the neighbours' states, so its weight at the Fermi level can be too high."], "caution": "The crystal's structure or ground state is in some doubt; see the notes after the results.", "values": {"filled_shells": {"Cu 3d": {"electrons_per_atom": 9.8, "centre_eV": -3.21, "lower_mark_eV": -4.0, "upper_mark_eV": -2.4}, "Si 3p": {"electrons_per_atom": 3.7, "centre_eV": -3.11, "lower_mark_eV": -5.5, "upper_mark_eV": -0.8}}, "states_at_the_fermi_level_per_eV_per_atom": 0.41, "mean_states_per_eV_per_atom_in_ranges_from_the_fermi_level": {"−1.5 to 0 eV": 0.43, "−0.3 to 0 eV": 0.51, "0 to 0.3 eV": 0.38, "0 to 1.5 eV": 0.43}, "shares_at_the_fermi_level_percent": {"Ca 3d": 35, "Si 3p": 17, "Cu 3d": 10, "the rest": 38}, "states_at_the_fermi_level_per_eV_per_atom_of_its_element": {"Ca 3d": 0.42, "Cu 3d": 0.086, "Si 3p": 0.42}}, "structure": {"cell": {"a": 5.307, "c": 12.523}, "sites": [["Ca", "6c", 0, 0, 0.3742], ["Cu", "9d", 0.5, 0, 0.5], ["Si", "3a", 0, 0, 0]], "relaxed_in": "r²SCAN", "starting_structure": "a calculated one from the Alexandria database"}, "ground_state": {"method": "r²SCAN", "program": "our DFT code", "energy_above_hull_meV_per_atom": 94, "magnetic_order": "none"}, "notes_on_the_results": {"notes": ["Within 1.5 eV of the Fermi level the density of states, per eV and atom and averaged over about 0.1 eV, is highest (0.61) at −0.30 eV. Within 1.5 eV of the Fermi level it is lowest (0.28) at −0.75 eV.", "The remaining notes are on the crystal's structure and ground state.", "Another structure of this formula, one built by analogy with a form of Mg₂Cu₃Si, in space group P6_3/mmc, lies 54 meV per atom below the crystal."]}, "run_times": {"this_property": ["Our DFT code, r²SCAN single point with density of states, 2 runs (6 atoms, 8×8×8 k-mesh, 15×15×15 k-mesh for the density of states): 15 to 16 s each on 16 vCPUs (Intel Xeon).", "Of these, the runs added for the analysis of the shells (methods run: r²SCAN) used 4.3 vCPU-minutes.", "Of these, the runs added for the analysis of the Fermi level (methods run: r²SCAN) used 4.0 vCPU-minutes.", "A calculation may also rest on runs that weren't added for it."]}}